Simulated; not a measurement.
{"what": "The passage of one Cu atom through monolayer 1H-WSe₂ with a vacancy of one W and three of its Se neighbours (cut from the upper face).", "series": ["Metals through monolayer 1H-WSe₂ with a vacancy of one W and three of its Se neighbours (cut from the upper face) (the metal changes)", "Cu through openings in monolayer 1H-WSe₂ (the opening changes)"], "method": "Plane-wave PAW DFT in our DFT code, with a smooth cutoff about 450 eV, Gaussian smearing of 0.01 eV, a dipole correction and a search for lower electronic states at each minimum and top. Structures, and every value that names no other method, are from r²SCAN+rVV10 on Γ alone, at its own lattice constant. The values of HSE06+rVV10, rev-vdW-DF2, RPBE are single points at those structures, and not their own minima or saddles. HSE06's rVV10 has our DFT code's own fitted damping. RPBE has no dispersion. Each value under energies includes the change that r²SCAN+rVV10 gave on a Γ-centred 3×3 k-mesh. The periodic cell is neutral, with one guest, and the sheet free-standing, with no substrate, metal film or field. Energies are static, with no zero-point or thermal terms, and with collinear spin and no spin–orbit coupling.", "search": "The learned potential PET-MAD-S 1.6 proposed the structures: it dropped the atom on up to ten spots of each face (or of one, where they're alike) and put it at 16 random places in the sheet, all within 2.5 Å of the defect's middle. The minima and tops given here were then relaxed in r²SCAN+rVV10, with every atom free and the cell fixed, the tops by a climbing elastic band. The atom was also dropped into the widest channel in r²SCAN+rVV10 itself. The path is the lowest over all those hops, which may be joined through copies by symmetry. Hops that looked far lower than the highest weren't climbed. No path was tried on which the atom stays behind in place of one of the sheet's, so a lower route may exist. The landings and the path were chosen on the coarser k-mesh. In choosing the deepest minimum, one more within 0.15 eV of the lowest was also compared on the finer one.", "lab_check": "The barriers are unchecked, as we found no measured one for a metal's passage through a known opening. Against related measurements, mostly on supported sheets or bulk crystals, r²SCAN+rVV10 missed two of our marks. Taking a top under the free atom's energy plus 0.3 eV as passable, it gave 4 of 5 reported outcomes (3 of them inferred with DFT's help), but not the only one that was blocked, Au at bilayer silica. For K on graphene it gave a binding 46% (0.46 eV) stronger, and a height just over 7% lower, than those on graphite, against marks of 25% and 7%. It met our marks on 6 bond lengths in graphene's holes (1.2% off on average; 4 are EXAFS fits of N-doped carbon powders) and on adatoms' sites and magnetism (5 of 6 right, but not Co's site).", "known_errors": "The search can miss a lower path or minimum. A second one, with other random starts and twice the effort, moved 5 of 58 random cases' barriers by over 0.1 eV: one down by 0.4 eV (53%), and four up by 8 to 14%. Another learned potential led DFT to a barrier over 0.1 eV lower in 2 of 27 (by 4 to 5%), and to such a deeper minimum in 1 of 28 (by 7% of its binding). Cells about twice as large moved 10 barriers by 0.05 eV on average (1.5% of their mean, but 45% of the smallest), and their binding energies by up to 7%, though the cases that depend most on the k-mesh weren't among them. In 4 cases VASP, on the same structures, differed by up to 0.02 eV in the barrier (at most 8%) and up to 0.13 eV in the binding energy (29% of that one).", "definitions": "A minimum counts if the guest has pulled none of the sheet's atoms from its place and lies within 3.3 Å of the defect's axis, or else only where no other was found. A landing is the lowest such one that an atom dropped from that side relaxed into, which can lie within the sheet, or at which the proposed paths stopped at over 2.2 Å from the middle on that side, if the way from there has the same top. A barrier is the path's top over that landing, so it leaves out the energy to get away again afterwards. The binding energy is the free atom's and the empty sheet's, less that of the deepest minimum that counts, which needn't lie on the path. A height is over the sheet's middle plane, as that lies about the atom. The solid metal is fcc Cu.", "empty_sheet": {"cell": "W26Se51", "unstrained_lattice_constant_A": 3.299, "faces_are_alike": false, "widest_straight_channel_radius_to_the_nuclei_A": 1.76, "cell_moment_muB": {"r²SCAN+rVV10": 0.0, "HSE06+rVV10": 0.0, "rev-vdW-DF2": 0.0, "RPBE": 0.0}, "highest_filled_and_lowest_empty_level_from_the_upper_vacuum_eV": {"r²SCAN+rVV10": [-5.17, -4.31], "HSE06+rVV10": [-5.39, -4.2]}, "about": "This is the lowest form that was found from starts near the plain cut. One whose atoms have hopped to other sites could be lower.", "largest_move_as_the_opening_relaxed_A": 2.64, "rebuilt": "Its lowest form that was found, which is used here, has moved one Se from a height of -1.7 to 0.9 Å."}, "free_atom_moment_muB": {"r²SCAN+rVV10": 1.0, "HSE06+rVV10": 1.0, "rev-vdW-DF2": 1.0, "RPBE": 1.0}, "outcome": "A negative barrier means that those single points put the top's structure under the landing's, so that they show no barrier at that structure. In r²SCAN+rVV10 the opening holds the atom 2.6 eV more tightly than the perfect sheet does, so getting away costs more than passing.", "energies": {"barrier_from_above_eV": {"r²SCAN+rVV10": 0.02, "HSE06+rVV10": 0.03, "rev-vdW-DF2": 0.0, "RPBE": 0.0}, "barrier_from_below_eV": {"r²SCAN+rVV10": -0.01, "HSE06+rVV10": -0.02, "rev-vdW-DF2": -0.01, "RPBE": 0.01}, "binding_energy_eV": {"r²SCAN+rVV10": 3.95, "HSE06+rVV10": 3.48, "rev-vdW-DF2": 3.44, "RPBE": 2.9}, "top_over_the_free_atom_eV": {"r²SCAN+rVV10": -3.93, "HSE06+rVV10": -3.45, "rev-vdW-DF2": -3.44, "RPBE": -2.91}, "deepest_minimum_over_the_solid_metal_eV": {"r²SCAN+rVV10": 0.18}, "top_over_the_solid_metal_eV": {"r²SCAN+rVV10": 0.2}, "deepest_minimum_over_an_adatom_on_the_perfect_sheet_eV": {"r²SCAN+rVV10": -2.63, "HSE06+rVV10": -2.56, "rev-vdW-DF2": -2.45, "RPBE": -2.45}, "top_over_an_adatom_on_the_perfect_sheet_eV": {"r²SCAN+rVV10": -2.61, "HSE06+rVV10": -2.53, "rev-vdW-DF2": -2.45, "RPBE": -2.46}}, "agreement": {"barrier_from_above": "The 4 functionals span 0.03 eV, and agree on the sign.", "binding_energy": "The 4 functionals span 1.05 eV (27% of r²SCAN+rVV10's value), and agree on the sign.", "top_over_the_free_atom": "The 4 functionals span 1.02 eV (26% of r²SCAN+rVV10's value), and agree on the sign."}, "landing_from_above": {"height_A": -0.13, "nearest_neighbours_A": {"Se": [2.3, 2.31, 2.43], "W": [2.71, 2.9, 3.14]}, "guest_hirshfeld_moment_muB": 0.03, "guest_bader_charge_e": 0.24, "largest_move_of_a_sheet_atom_A": 0.61, "cell_moment_muB": {"r²SCAN+rVV10": 1.0, "HSE06+rVV10": 1.0, "rev-vdW-DF2": 1.0, "RPBE": 1.0}, "highest_filled_and_lowest_empty_level_from_the_upper_vacuum_eV": {"r²SCAN+rVV10": [-5.15, -4.87], "HSE06+rVV10": [-5.38, -4.76]}}, "landing_from_below": {"height_A": -0.26, "nearest_neighbours_A": {"Se": [2.29, 2.3, 2.45], "W": [2.81, 2.99, 3.12]}, "guest_hirshfeld_moment_muB": 0.04, "guest_bader_charge_e": 0.28, "largest_move_of_a_sheet_atom_A": 0.59, "cell_moment_muB": {"r²SCAN+rVV10": 1.0, "HSE06+rVV10": 1.0, "rev-vdW-DF2": 1.0, "RPBE": 1.0}, "highest_filled_and_lowest_empty_level_from_the_upper_vacuum_eV": {"r²SCAN+rVV10": [-5.16, -4.87], "HSE06+rVV10": [-5.41, -4.77]}}, "top_of_the_path": {"height_A": -0.16, "nearest_neighbours_A": {"Se": [2.3, 2.31, 2.44], "W": [2.73, 2.95, 3.1]}, "guest_hirshfeld_moment_muB": 0.04, "guest_bader_charge_e": 0.26, "largest_move_of_a_sheet_atom_A": 0.61, "cell_moment_muB": {"r²SCAN+rVV10": 1.0, "HSE06+rVV10": 1.0, "rev-vdW-DF2": 1.0, "RPBE": 1.0}, "highest_filled_and_lowest_empty_level_from_the_upper_vacuum_eV": {"r²SCAN+rVV10": [-5.16, -4.9], "HSE06+rVV10": [-5.39, -4.78]}, "energy_of_bending_the_sheet_alone_eV": 0.73}, "path": {"about": "From above to below, in r²SCAN+rVV10, without the finer mesh. Energies count from the landing from above, and the images' include the smearing's entropy.", "steps": [{"minimum_eV": 0.0, "height_A": -0.13, "nearest_neighbours_A": {"Se": [2.3, 2.31, 2.43], "W": [2.71, 2.9, 3.14]}}, {"hop": "climbed", "top_eV": 0.0, "images_height_A": [-0.13, -0.15, -0.16, -0.21, -0.26], "images_eV": [0.0, 0.0, 0.0, 0.0, 0.0], "images_cell_moment_muB": [1.0, 1.0, 1.0, 1.0, 1.0]}, {"minimum_eV": 0.0, "height_A": -0.26, "nearest_neighbours_A": {"Se": [2.29, 2.3, 2.45], "W": [2.81, 2.99, 3.12]}}], "crosses_this_far_from_the_axis_A": 0.6}, "structures": {"about": "Cartesian positions in Å, from r²SCAN+rVV10, of the guest and of 24 of the sheet's atoms about its way.", "cell": [[14.846, 8.572, 0.0], [-14.846, 8.572, 0.0], [0.0, 0.0, 17.0]], "empty": ["W 3.30 0.01 -0.01", "Se 4.90 -0.91 1.67", "Se 4.91 -0.97 -1.68", "Se -3.05 1.76 1.53", "Se -3.29 1.90 -1.81", "Se 1.18 -0.68 0.91", "W -1.62 2.91 -0.21", "Se 0.07 1.68 -1.38", "Se -1.61 4.69 1.58", "W 1.68 2.93 -0.11", "Se 3.20 1.92 1.63", "Se 3.30 1.84 -1.72", "W -1.69 -2.92 -0.11", "Se -0.06 -3.73 1.63", "Se 0.05 -3.77 -1.72", "W 1.64 -2.86 -0.01", "Se 3.24 -3.79 1.67", "Se 3.29 -3.77 -1.68", "Se -3.30 -3.78 1.62", "Se -3.30 -3.86 -1.76", "Se -4.87 -0.95 1.58", "Se -5.00 -0.96 -1.79", "W -3.34 -0.05 -0.21", "Se -1.42 -0.90 -1.38"], "landing_from_above": ["Cu -0.41 -0.44 -0.10", "W 3.26 0.01 0.03", "Se 4.89 -0.91 1.69", "Se 4.88 -0.95 -1.65", "Se -3.09 1.74 1.53", "Se -3.29 1.89 -1.79", "Se 1.31 -0.76 1.42", "W -1.60 2.84 -0.17", "Se 0.11 1.58 -1.35", "Se -1.60 4.66 1.59", "W 1.70 2.91 -0.08", "Se 3.23 1.94 1.65", "Se 3.31 1.83 -1.70", "W -1.73 -2.80 -0.21", "Se -0.10 -3.69 1.57", "Se 0.08 -3.75 -1.71", "W 1.68 -2.78 0.02", "Se 3.23 -3.78 1.69", "Se 3.29 -3.73 -1.67", "Se -3.27 -3.73 1.55", "Se -3.33 -3.87 -1.80", "Se -4.83 -0.97 1.54", "Se -5.00 -0.96 -1.81", "W -3.28 -0.08 -0.23", "Se -1.67 -1.02 -1.93"], "landing_from_below": ["Cu -0.18 -0.46 -0.23", "W 3.26 -0.07 0.05", "Se 4.90 -0.92 1.71", "Se 4.87 -0.99 -1.65", "Se -3.03 1.73 1.49", "Se -3.27 1.89 -1.78", "Se 1.32 -0.77 1.48", "W -1.56 2.91 -0.18", "Se 0.09 1.63 -1.47", "Se -1.59 4.69 1.59", "W 1.62 2.94 -0.11", "Se 3.17 1.93 1.62", "Se 3.27 1.79 -1.66", "W -1.74 -2.79 -0.20", "Se -0.10 -3.68 1.57", "Se 0.09 -3.73 -1.69", "W 1.70 -2.76 0.04", "Se 3.24 -3.79 1.70", "Se 3.29 -3.72 -1.66", "Se -3.28 -3.73 1.56", "Se -3.31 -3.87 -1.80", "Se -4.83 -0.98 1.55", "Se -5.00 -0.97 -1.82", "W -3.29 -0.12 -0.24", "Se -1.64 -1.01 -1.91"], "top_of_the_path": ["Cu -0.36 -0.44 -0.13", "W 3.27 -0.04 0.05", "Se 4.90 -0.92 1.70", "Se 4.88 -0.97 -1.65", "Se -3.06 1.74 1.51", "Se -3.28 1.89 -1.79", "Se 1.31 -0.76 1.44", "W -1.58 2.88 -0.17", "Se 0.10 1.60 -1.39", "Se -1.59 4.67 1.59", "W 1.67 2.93 -0.09", "Se 3.20 1.93 1.64", "Se 3.29 1.80 -1.68", "W -1.74 -2.80 -0.21", "Se -0.10 -3.68 1.56", "Se 0.09 -3.73 -1.70", "W 1.70 -2.77 0.03", "Se 3.24 -3.78 1.70", "Se 3.29 -3.72 -1.67", "Se -3.28 -3.73 1.56", "Se -3.32 -3.87 -1.80", "Se -4.83 -0.97 1.54", "Se -5.00 -0.96 -1.82", "W -3.28 -0.10 -0.24", "Se -1.67 -1.02 -1.92"]}, "run_times": ["relaxation with r²SCAN+rVV10 in our DFT code (3 atoms): 8 s on 8 vCPUs (AMD EPYC).", "starting structures, relaxed by the learned potential PET-MAD-S 1.6 (77 atoms): 71 s on 4 vCPUs (AMD EPYC).", "r²SCAN+rVV10 relaxations in our DFT code, with searches for lower electronic states, 31 runs (77 to 78 atoms): 154 to 700 s each on 16 vCPUs (AMD EPYC).", "a search for resting places and paths, by the learned potential PET-MAD-S 1.6 (78 atoms): 138 s on 8 vCPUs (Intel Xeon).", "r²SCAN+rVV10 climbing elastic band in our DFT code, with a search for lower electronic states at its top (78 atoms): 978 s on 16 vCPUs (AMD EPYC).", "single points in our DFT code, with searches for lower electronic states, by r²SCAN+rVV10, rev-vdW-DF2, RPBE, 6 runs (1 to 78 atoms): 31 to 1,253 s each on 16 vCPUs (AMD EPYC).", "HSE06+rVV10 single point in our DFT code, started from r²SCAN+rVV10's, with searches for lower electronic states, 5 runs (1 to 78 atoms): 22 to 109 s each on one H200.", "single points in our DFT code, with searches for lower electronic states, by r²SCAN+rVV10 (77 atoms): 453 s on 16 vCPUs (AMD EPYC).", "r²SCAN+rVV10 relaxation of the solid metal in our DFT code (1 atoms): 8 s on 8 vCPUs (AMD EPYC)."]}